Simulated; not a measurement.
{"formula": "Zr2GaAl2", "space_group": "Fdd2", "property": "electric field gradients and quadrupole couplings", "method": {"name": "r²SCAN", "program": "dft", "known_error": "In our tests on 74 crystals, 83 quadrupole couplings of various elements lay typically 10% from the measured ones, and within 25% four times in five, though small ones can be far off."}, "notes": ["The gradients are for atoms at rest. Vzz is the tensor's principal value of largest size. A coupling is the size of eQVzz/h, for the isotope's tabulated quadrupole moment Q (Stone, IAEA, INDC(NDS)-0833, 2021)."], "caution": "Some of these results are doubtful; see the notes after them.", "structure": {"cell": {"a": 9.567, "b": 13.722, "c": 5.604}, "sites": [["Zr", "16b", 0.0682, 0.1972, 0], ["Ga", "8a", 0, 0, 0.127], ["Al", "16b", 0.0683, 0.1137, 0.5022]], "relaxed_in": "r²SCAN", "starting_structure": "a calculated one, made by putting other elements into a structure from the Materials Project or the Crystallography Open Database and relaxing it with the learned potential PET-OMat"}, "values": {"sites": {"Zr": {"Vzz_1e21_V_per_m2": -2.22, "asymmetry": 0.55, "isotope": "91Zr", "quadrupole_coupling_size_MHz": 9.43, "highest_NQR_line_MHz": 2.69}, "Ga": {"Vzz_1e21_V_per_m2": 6.19, "asymmetry": 0.95, "isotope": "69Ga", "quadrupole_coupling_size_MHz": 25.6, "highest_NQR_line_MHz": 14.6}, "Al": {"Vzz_1e21_V_per_m2": 2.74, "asymmetry": 0.45, "Vzz_axis": "at 36° to its shortest bond (to Ga)", "isotope": "27Al", "quadrupole_coupling_size_MHz": 9.73, "highest_NQR_line_MHz": 2.81}}}, "ground_state": {"method": "r²SCAN", "program": "dft", "energy_above_hull_meV_per_atom": 46, "magnetic_order": "none"}, "notes_on_the_results": {"notes": ["By Löwdin's projections, Al's p orbital along the axis of Vzz holds 0.63 electrons, and the two across it 0.83 each on average. These counts move charge from anions to cations, so they compare only between sites with like neighbours, and to about 0.03 electron. In our tests such counts followed large changes of a gradient, but not always those of about 10%.", "At Zr and Ga, a coarser mesh of k-points may change the gradient by up to a quarter, or by 0.04 × 10²¹ V/m² where it is small.", "Where the asymmetry is near 1, Vzz's sign and axis say little."]}, "run_times": {"this_property": ["r²SCAN single point with electric field gradients, 2 runs (10 atoms): 18 s (1,080 k-points) and 29 s (2,160 k-points) on 16 vCPUs (AMD EPYC).", "r²SCAN single point (10 atoms, 504 k-points): 36 s on 4 vCPUs (AMD EPYC).", "Together these used 15 vCPU-minutes."]}}